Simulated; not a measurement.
{"formula": "Na2CdOTe", "space_group": "P4/mmm", "property": "band gap", "method": {"name": "HSE06, without phonons or spin–orbit coupling, but for the values that name the coupling", "program": "dft", "known_error": "In our tests on 27 semiconductors to which it gave under 1 eV, HSE06 missed the measured gap by 0.2 eV on average."}, "notes": ["The change that spin–orbit coupling makes to the gap is from HSE06 made self-consistent with it.", "In our tests on 16 gaps under 4 eV, HSE06 with the coupling was 0.2 eV narrower than measured on average, and it can be 1 eV narrower in an ionic crystal.", "The remaining notes are on the crystal's structure and ground state.", "The ground state's two gaps alone don't show whether spin–orbit coupling has inverted the bands."], "values": {"band_gap_eV": 0.53, "gap_type": "direct", "valence_top_at": "M", "conduction_bottom_at": "M", "least_direct_gap_eV": 0.53, "band_gap_with_spin_orbit_eV": 0.43, "gap_type_with_spin_orbit": "indirect", "least_direct_gap_with_spin_orbit_eV": 0.49}, "structure": {"cell": {"a": 4.654, "c": 4.461}, "sites": [["Na", "2e", 0, 0.5, 0.5], ["Cd", "1a", 0, 0, 0], ["O", "1b", 0, 0, 0.5], ["Te", "1c", 0.5, 0.5, 0]], "relaxed_in": "r²SCAN", "starting_structure": "a calculated one from the Alexandria database"}, "ground_state": {"method": "r²SCAN", "program": "dft", "energy_above_hull_meV_per_atom": 39, "band_gap_eV": 0.13, "band_gap_with_spin_orbit_eV": 0.06, "magnetic_order": "none"}, "run_times": {"this_property": ["HSE06 single point with band energies, 2 runs (5 atoms, 192 k-points): 14 s (bands at 5 k-points) and 21 s (bands at 1 k-point) on 16 vCPUs (Intel Xeon).", "HSE06+SOC single point (5 atoms, 192 k-points): 1.7 min on 16 vCPUs (Intel Xeon).", "HSE06+SOC single point with band energies (5 atoms, 192 k-points, bands at 5 k-points): 86 s on 16 vCPUs (Intel Xeon).", "Together these used 59 vCPU-minutes."]}}